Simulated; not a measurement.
{"formula": "Y2CoPt4Ge3", "space_group": "P-4m2", "property": "relaxed structure and formation energy", "method": {"name": "r²SCAN", "program": "our DFT code", "known_error": "On magnetic metals in our tests, it missed measured formation enthalpies by 0.08 eV per atom and volumes by 2% on average. Its competing phases and elements may have used any of our builds. Put on one zero, their energies agreed within 0.13 meV per atom in nine of ten, but about one magnetic run in fifty ended in another state."}, "notes": ["A learned potential took the relaxation's first steps, and DFT finished it. No distortion of lower symmetry was looked for, except any that an order of spins or orbitals brings, so the crystal may be unstable against one.", "The values with spin–orbit coupling rest on a further run, with no atom moved and the spins started along c. All the others leave it out. In our tests on six compounds, our DFT code and VASP differed by 0.01 eV per atom on average in the coupling's effect on the formation energy.", "The hull is built from a list of measured and predicted phases of these elements, in the same method. Most of those were relaxed by a learned potential and then loosely by DFT, which in a few left the potential's cell as it was.", "In our tests the cohesive energies of 22 transition metals missed by 0.4 eV per atom on average, and a compound carries its elements' errors in proportion.", "The states at the Fermi level are averaged over about 0.1 eV.", "A label such as Pt1 counts that element's sites, in the structure's order.", "The formation energy is relative to hcp Y (ferromagnetic in r²SCAN, unlike the real metal; the moments lower that metal by about 40 meV per Y atom), ferromagnetic fcc Co (lower in r²SCAN than its usual form), fcc Pt and diamond Ge.", "Our list of phases has no other structure of this formula, so none was compared.", "r²SCAN puts the magnetic metals Cr, Fe and Co too low in energy beside many of their compounds, so one that has been made can seem unstable, most of all where that element is among its competing phases. In our tests, the formation energies of CoSb, Co₂P, Zr₂Co, HfCo₂, FeGe, FeSi and Cr₃Si lay about 0.1 to 0.2 eV per atom above measured ones, but those of Pt's alloys with Cr or Fe (CrPt₃, FePt, FePt₃ and Fe₃Pt) lay about as far below.", "r²SCAN can give a metal moments that are too large, or that the real one lacks, and can choose the wrong order."], "caution": "Some of these results are doubtful; see the notes after them.", "structure": {"cell": {"a": 4.2, "c": 10.251}, "sites": [["Y", "2g", 0, 0.5, 0.2436], ["Co", "1a", 0, 0, 0], ["Pt", "1c", 0.5, 0.5, 0.5], ["Pt", "1d", 0, 0, 0.5], ["Pt", "2g", 0, 0.5, 0.8686], ["Ge", "1b", 0.5, 0.5, 0], ["Ge", "2g", 0, 0.5, 0.6352]], "relaxed_in": "r²SCAN", "before_relaxation": {"source": "a calculated one from the Alexandria database", "space_group": "P-4m2", "cell": {"a": 4.215, "c": 10.328}, "sites": [["Y", "2g", 0, 0.5, 0.2435], ["Co", "1a", 0, 0, 0], ["Pt", "1c", 0.5, 0.5, 0.5], ["Pt", "1d", 0, 0, 0.5], ["Pt", "2g", 0, 0.5, 0.8702], ["Ge", "1b", 0.5, 0.5, 0], ["Ge", "2g", 0, 0.5, 0.6369]]}}, "values": {"formation_energy_eV_per_atom": -0.865, "energy_above_hull_meV_per_atom": 50, "cohesive_energy_eV_per_atom": 5.6, "band_gap_eV": 0.0, "states_at_fermi_level_per_eV_per_atom": 0.53, "unenhanced_sommerfeld_coefficient_mJ_per_K2_per_mol_of_atoms": 1.24, "density_g_per_cm3": 11.34, "volume_Å3_per_atom": 18.09, "magnetic_order": "ferromagnetic", "kind_of_order_is_decided_in_this_method": false, "net_moment_μB_per_formula_unit": 2.17, "formation_energy_with_spin_orbit_eV_per_atom": -0.85, "band_gap_with_spin_orbit_eV": 0.0, "states_at_fermi_level_with_spin_orbit_per_eV_per_atom": 0.53, "dimensions_of_bonding": 3, "is_polar": false, "nearest_neighbours_Å": {"Pt–Ge": 2.39, "Co–Pt": 2.5, "Y–Pt": 3.18}, "neighbours": {"Y": "8 Pt (4 at 3.18 and 4 at 3.36 Å), 6 Ge (4 at 3.22 and 2 at 3.26 Å) and 2 Co at 3.26 Å", "Co": "4 Pt at 2.50 Å, 4 Ge at 2.97 Å and 4 Y at 3.26 Å [distorted cuboctahedron]", "Pt1 and Pt2": "4 Ge at 2.52 Å, 4 Pt at 2.97 Å and 4 Y at 3.36 Å", "Pt3": "3 Ge (1 at 2.39 and 2 at 2.50 Å), 2 Co at 2.50 Å and 4 Y at 3.18 Å", "Ge1": "4 Pt at 2.50 Å, 4 Co at 2.97 Å and 4 Y at 3.26 Å [distorted cuboctahedron]", "Ge2": "5 Pt (1 at 2.39 and 4 at 2.52 Å) and 4 Y at 3.22 Å"}, "lowest_mixture_of_other_formulas": [{"formula": "YPt2Ge2", "space_group": "P2_1/c", "share_of_atoms": 0.5, "formation_energy_eV_per_atom": -0.951, "structure_is_by_analogy": true}, {"formula": "YPt2Ge", "space_group": "Pnma", "share_of_atoms": 0.4, "formation_energy_eV_per_atom": -1.101, "structure_is_by_analogy": true}, {"formula": "Co", "share_of_atoms": 0.1}], "energy_above_that_mixture_meV_per_atom": 50}, "notes_on_the_results": {"notes": ["Another state ties with parallel spins, which are shown by convention.", "The magnetic order is undecided, since the lowest states are too close to rank with confidence."]}, "run_times": {"relaxation_and_ground_state": ["The learned potential PET-OMat, first guess at the structure, which DFT may not use (10 atoms): 13 s on 4 vCPUs (AMD EPYC).", "Our DFT code, r²SCAN single point, 5 runs (10 atoms): from 17 s (256 k-points, light settings) to 36 s (392 k-points, spin-polarised, light settings) on 4 vCPUs (Intel Xeon), summing to 2.4 min.", "Our DFT code, r²SCAN single point, 10 runs (spin-polarised): from 21 s (10 atoms, 486 k-points) to 3.2 min (40 atoms, 98 k-points, light settings) on 16 vCPUs (Intel Xeon), summing to 11 min.", "Our DFT code, r²SCAN relaxation (10 atoms, 200 k-points, spin-polarised, 5 steps): 24 s on 16 vCPUs (Intel Xeon).", "Our DFT code, r²SCAN single point with band energies (10 atoms, 576 k-points, bands at 126 k-points, spin-polarised): 66 s on 16 vCPUs (Intel Xeon).", "Our DFT code, r²SCAN single point with density of states (10 atoms, 147 k-points, 1,176-point k-mesh for the density of states, spin-polarised): 22 s on 16 vCPUs (Intel Xeon).", "Our DFT code, r²SCAN+SOC single point with density of states (10 atoms, 147 k-points, 1,176-point k-mesh for the density of states): 73 s on 16 vCPUs (Intel Xeon).", "Together these used 3.9 vCPU-hours."]}}